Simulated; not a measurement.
{"formula": "Y2NiPd", "space_group": "P2_1/m", "property": "plasma frequency and Fermi velocity", "method": {"name": "r²SCAN", "program": "The DFT code and BoltzTraP2 26.3.1", "known_error": "In our tests on 28 metals, its plasma frequencies missed the measured ones by 13% in the median and were mostly too high, most of all in the magnets Fe and FeSn, at 1.7 and 2.6 times the measured."}, "notes": ["BoltzTraP2 interpolated the bands from 872 irreducible k-points. The sums over the Fermi surface are at 300 K, without spin–orbit coupling. The plasma frequency is Drude's, unscreened. All electrons are taken to have one mean free path λ, which isn't calculated. Correlations that make electrons heavier are left out."], "structure": {"cell": {"a": 5.47, "b": 4.399, "c": 7.035, "beta": 90.67}, "sites": [["Y", "2e", 0.1387, 0.25, 0.307], ["Y", "2e", 0.3588, 0.25, 0.826], ["Ni", "2e", 0.8738, 0.25, 0.9666], ["Pd", "2e", 0.6517, 0.25, 0.4574]], "relaxed_in": "r²SCAN", "starting_structure": "a calculated one from the Open Quantum Materials Database"}, "values": {"plasma_frequency_eV": 3.58, "rms_fermi_velocity_1e5_m_per_s": 3.83, "resistivity_times_mean_free_path_1e-16_ohm_m2": 15.4, "lowest_plasma_frequency_eV": 2.85, "highest_plasma_frequency_eV": 4.08, "resistivity_times_mean_free_path_along_best_axis_1e-16_ohm_m2": 12.4, "resistivity_times_mean_free_path_along_worst_axis_1e-16_ohm_m2": 24.0}, "ground_state": {"method": "r²SCAN", "program": "dft", "energy_above_hull_meV_per_atom": 11, "magnetic_order": "none"}, "notes_on_the_results": {"notes": ["The plasma frequency is 4.08 eV along b, 3.70 at 3° from the normal to the ab plane and 2.85 at 3° from a, with a root mean square of 3.58. On their own k-mesh, these sums have 0.71 states per eV and atom at the Fermi level.", "The resistivity times λ is 12.4 × 10⁻¹⁶ Ω m² along b, 13.6 at 5° from the normal to the ab plane and 24.0 at 5° from a, with a harmonic mean of 15.4."]}, "run_times": {"this_property": ["r²SCAN single point with band energies, 5 runs (8 atoms, 240 k-points): from 9 s (bands at 124 k-points) to 18 s (bands at 872 k-points) on 16 vCPUs (AMD EPYC), summing to 67 s.", "BoltzTraP2, band interpolation and Boltzmann transport, 3 runs (8 atoms, 4 bands): from 3 s (124 irreducible k-points) to 5 s (872 irreducible k-points) on 4 vCPUs (Intel Xeon), summing to 11 s.", "Together these used 19 vCPU-minutes."]}}